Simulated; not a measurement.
{"formula": "Ca2CuPo4O10Cl2", "space_group": "P-1", "property": "electric field gradients and quadrupole couplings", "method": {"name": "r²SCAN+U (U = 3 eV on Cu)", "program": "dft", "known_error": "In our tests on 74 crystals, none a known magnet or with a U, 83 quadrupole couplings lay typically 10% from the measured ones, but small ones can be far off, and in four salts with nearly degenerate d orbitals Fe's Mössbauer splittings were mostly 1.6 to 3 times too large."}, "notes": ["The gradients are for atoms at rest. Vzz is the tensor's principal value of largest size. A coupling is the size of eQVzz/h, for the isotope's tabulated quadrupole moment Q (Stone, IAEA, INDC(NDS)-0833, 2021). A site's number counts its element's sites in the structure's order.", "Spin–orbit coupling is left out, which can move the gradients at and beside Po. In our tests it moved some heavy elements' by next to nothing, and Bi's in Bi₂Se₃ by over half.", "We haven't compared a gradient at Po1 and Po2 with measurement, so the known error doesn't cover it.", "The gradients are those of the magnetic state, whose order, uneven filling of the orbitals or slight distortion can give a site a gradient or an asymmetry that the structure's symmetry forbids. Where it makes a site's atoms differ, the largest is given. An NQR line leaves out the hyperfine field of that order, which would split it.", "The remaining notes are on the crystal's structure and ground state.", "Nearly all the compounds of Po from which the hull is built are copies of like elements' compounds, so a missing competing phase is likelier than usual.", "In our tests on ten oxides and oxychlorides of divalent Cu, the gap in r²SCAN with a U missed measured ones by 0.4 eV on average, and was from 1.0 too narrow to 0.4 too wide.", "r²SCAN+U can choose the wrong magnetic order, or give one to a crystal that really has none."], "caution": "The crystal's structure or ground state is in some doubt; see the notes after the results.", "values": {"sites": {"Ca": {"Vzz_1e21_V_per_m2": 2.71, "asymmetry": 0.72, "isotope": "43Ca", "quadrupole_coupling_size_MHz": 2.67, "highest_NQR_line_MHz": 0.541}, "Cu": {"Vzz_1e21_V_per_m2": -11.6, "asymmetry": 0.12, "Vzz_axis": "at 88° to its shortest bond (to O)", "isotope": "63Cu", "quadrupole_coupling_size_MHz": 61.8, "highest_NQR_line_MHz": 31.0}, "Po1": {"Vzz_1e21_V_per_m2": -91.6, "asymmetry": 0.64}, "Po2": {"Vzz_1e21_V_per_m2": -66.9, "asymmetry": 0.51}, "Cl": {"Vzz_1e21_V_per_m2": -3.42, "asymmetry": 0.45, "isotope": "35Cl", "quadrupole_coupling_size_MHz": 6.76, "highest_NQR_line_MHz": 3.49}, "O1": {"Vzz_1e21_V_per_m2": 10.0, "asymmetry": 0.53, "isotope": "17O", "quadrupole_coupling_size_MHz": 6.22, "highest_NQR_line_MHz": 1.78}, "O2": {"Vzz_1e21_V_per_m2": 11.9, "asymmetry": 0.05, "isotope": "17O", "quadrupole_coupling_size_MHz": 7.35, "highest_NQR_line_MHz": 2.2}, "O3": {"Vzz_1e21_V_per_m2": 9.78, "asymmetry": 0.7, "isotope": "17O", "quadrupole_coupling_size_MHz": 6.05, "highest_NQR_line_MHz": 1.68}, "O4": {"Vzz_1e21_V_per_m2": 8.05, "asymmetry": 0.53, "isotope": "17O", "quadrupole_coupling_size_MHz": 4.98, "highest_NQR_line_MHz": 1.42}, "O5": {"Vzz_1e21_V_per_m2": 8.35, "asymmetry": 0.78, "isotope": "17O", "quadrupole_coupling_size_MHz": 5.17, "highest_NQR_line_MHz": 1.42}}}, "structure": {"cell": {"a": 5.449, "b": 7.457, "c": 8.908, "alpha": 70.82, "beta": 77.97, "gamma": 78.63}, "sites": [["Ca", "2i", 0.1865, 0.0931, 0.595], ["Cu", "1a", 0, 0, 0], ["Po", "2i", 0.3712, 0.5894, 0.6516], ["Po", "2i", 0.3912, 0.1793, 0.1002], ["Cl", "2i", 0.1512, 0.5882, 0.1275], ["O", "2i", 0.0868, 0.0461, 0.1815], ["O", "2i", 0.1567, 0.806, 0.5311], ["O", "2i", 0.3236, 0.3933, 0.5279], ["O", "2i", 0.3413, 0.0589, 0.8814], ["O", "2i", 0.4634, 0.1672, 0.3229]], "relaxed_in": "r²SCAN+U (U = 3 eV on Cu)", "starting_structure": "a guess, made by putting other elements into another crystal's structure, with its cell estimated from like compounds, by learned potentials and a fit to DFT's volumes"}, "ground_state": {"method": "r²SCAN+U", "program": "dft", "energy_above_hull_meV_per_atom": 0, "magnetic_order": "antiferromagnetic"}, "notes_on_the_results": {"notes": ["By Löwdin's projections, Cu's d orbitals hold 9.28 electrons, and dxy + dx²−y² − (dxz + dyz)/2 − dz² is −0.63, with z along the axis of Vzz. These counts move charge from anions to cations, so they compare only between sites with like neighbours, and to about 0.03 electron. A positive imbalance makes Vzz more positive, but uneven p orbitals, which aren't counted, often outweigh it.", "The remaining notes are on the crystal's structure and ground state.", "The electrons with a U may settle in several states, and this is the lowest that a search found in this cell."]}, "run_times": {"this_property": ["r²SCAN+U single point with electric field gradients (38 atoms, 60 k-points, spin-polarised): 67 s on 16 vCPUs (AMD EPYC).", "r²SCAN+U single point (38 atoms, 60 k-points, spin-polarised): 2.2 min on 16 vCPUs (Intel Xeon).", "Together these used 54 vCPU-minutes."]}}